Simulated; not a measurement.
{"formula": "PbSnTe2", "space_group": "R3m", "property": "infrared spectrum", "method": {"name": "r²SCAN+rVV10, from the harmonic vibrations at Γ and the Born charges, with the response to a field in r²SCAN", "program": "dft", "known_error": "In our tests of r²SCAN on 200 measured infrared and Raman lines of 41 crystals, half of the frequencies were within 1.6% and nine in ten within 7%, soft ones worst, but no intensity was compared with a measurement."}, "notes": ["By symmetry, the optical modes are 3A1 + 3E, seen in both Raman and infrared spectra.", "Only a few kinds of bond are examined in naming a mode's motion, so it may also stretch others.", "The lines are at their harmonic, transverse frequencies. Stability away from Γ wasn't calculated. Intensities are areas, averaged over directions and for a mole of the formula as it's written. A relative one has the largest as 100. Brackets give the direction of the field that is absorbed. Only the main shares of the kinetic energy are given.", "r²SCAN can greatly overstate the polar distortion of a salt of Pb or Bi, and the frequencies and the static permittivity may then be well off.", "The remaining notes are on the crystal's structure and ground state.", "Without spin–orbit coupling, the gap in r²SCAN+rVV10 of a compound of Pb, Bi or Po can be far wider than the real one, as it is in PbTe and Bi₂Te₃.", "With spin–orbit coupling a gap in r²SCAN+rVV10 is usually too narrow, so it needn't be nearer the real one than the gap without."], "caution": "Some of these results are doubtful; see the notes after them.", "structure": {"cell": {"a": 4.42, "c": 24.235}, "sites": [["Pb", "3a", 0, 0, 0], ["Sn", "3a", 0, 0, 0.172], ["Te", "3a", 0, 0, 0.5937], ["Te", "3a", 0, 0, 0.7713]], "relaxed_in": "r²SCAN+rVV10", "starting_structure": "a calculated one from the Alexandria database"}, "values": {"infrared_active_lines": 6, "strongest_line_cm-1": 91, "its_intensity_km_per_mol": 738, "total_intensity_km_per_mol": 1256, "highest_polar_longitudinal_frequency_cm-1": 143, "lines": [{"frequency_cm-1": 46, "symmetry": "E (⊥ c)", "relative_intensity": 0, "raman_active": true, "kinetic_energy": "Sn 37%, Pb 34%, Te 29%"}, {"frequency_cm-1": 72, "symmetry": "A1 (∥ c)", "relative_intensity": 27, "raman_active": true, "kinetic_energy": "Te 48%, Pb 47%", "motion": "stretches Pb–Te"}, {"frequency_cm-1": 91, "symmetry": "E (⊥ c)", "relative_intensity": 100, "raman_active": true, "kinetic_energy": "Te 56%, Sn 22%, Pb 21%", "motion": "stretches Sn–Te and Pb–Te"}, {"frequency_cm-1": 105, "symmetry": "A1 (∥ c)", "relative_intensity": 31, "raman_active": true, "kinetic_energy": "Te 67%, Sn 28%", "motion": "stretches Sn–Te"}, {"frequency_cm-1": 105, "symmetry": "E (⊥ c)", "relative_intensity": 7, "raman_active": true, "kinetic_energy": "Te 71%, Sn 20%"}, {"frequency_cm-1": 138, "symmetry": "A1 (∥ c)", "relative_intensity": 5, "raman_active": true, "kinetic_energy": "Sn 47%, Te 41%"}]}, "ground_state": {"method": "r²SCAN+rVV10", "program": "dft", "energy_above_hull_meV_per_atom": 58, "magnetic_order": "none"}, "notes_on_the_results": {"notes": ["The Born charges, as means over directions and each element's atoms, are 3.64 for Pb, 3.92 for Sn and −3.78 for Te. A line's dipole needn't follow from the mean Born charges, since their principal values run from 2.91 to 5.11 for Pb.", "Spin–orbit coupling closes the gap in r²SCAN+rVV10, so these values, which leave it out, may be far off.", "The remaining notes are on the crystal's structure and ground state.", "Another structure of this formula, one from the Materials Project in space group R-3m, lies 53 meV per atom below the crystal."]}, "run_times": {"this_property": ["r²SCAN+rVV10 finite-difference Γ-point phonons with their ground state (4 atoms, 196 k-points): 21 s on 16 vCPUs (AMD EPYC).", "r²SCAN DFPT permittivity and Born charges with their ground state (4 atoms, 196 k-points, 784-point k-mesh for the density and further k-points of its own for the field's response): 97 s on 4 vCPUs (AMD EPYC).", "Together these used 12 vCPU-minutes."]}}